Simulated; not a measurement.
{"formula": "Ti4RhZn", "space_group": "P4/mmm", "property": "plasma frequency and Fermi velocity", "method": {"name": "r²SCAN", "program": "The DFT code and BoltzTraP2 26.3.1", "known_error": "In our tests on 28 metals, its plasma frequencies missed the measured ones by 13% in the median and were mostly too high, most of all in the magnets Fe and FeSn, at 1.7 and 2.6 times the measured."}, "notes": ["BoltzTraP2 interpolated the bands from 216 irreducible k-points. The sums over the Fermi surface are at 300 K, without spin–orbit coupling. The plasma frequency is Drude's, unscreened. All electrons are taken to have one mean free path λ, which isn't calculated. Correlations that make electrons heavier are left out."], "values": {"plasma_frequency_eV": 3.64, "rms_fermi_velocity_1e5_m_per_s": 3.55, "resistivity_times_mean_free_path_1e-16_ohm_m2": 13.8, "lowest_plasma_frequency_eV": 2.24, "highest_plasma_frequency_eV": 4.16, "resistivity_times_mean_free_path_along_best_axis_1e-16_ohm_m2": 10.6, "resistivity_times_mean_free_path_along_worst_axis_1e-16_ohm_m2": 35.9}, "structure": {"cell": {"a": 3.05, "c": 10.096}, "sites": [["Ti", "2g", 0, 0, 0.3324], ["Ti", "2h", 0.5, 0.5, 0.1572], ["Rh", "1a", 0, 0, 0], ["Zn", "1d", 0.5, 0.5, 0.5]], "relaxed_in": "r²SCAN", "starting_structure": "a calculated one from the Open Quantum Materials Database"}, "ground_state": {"method": "r²SCAN", "program": "dft", "energy_above_hull_meV_per_atom": 0, "magnetic_order": "none"}, "notes_on_the_results": {"notes": ["The plasma frequency is 4.16 eV in the ab plane and 2.24 along c, with a root mean square of 3.64. On their own k-mesh, these sums have 0.63 states per eV and atom at the Fermi level.", "The resistivity times λ is 10.6 × 10⁻¹⁶ Ω m² in the ab plane and 35.9 along c, with a harmonic mean of 13.8."]}, "run_times": {"this_property": ["r²SCAN single point with band energies, 3 runs (6 atoms, 486 k-points): from 12 s (bands at 84 k-points) to 21 s (bands at 320 k-points) on 4 vCPUs (AMD EPYC), summing to 49 s.", "BoltzTraP2, band interpolation and Boltzmann transport, 2 runs (6 atoms, 6 bands): 3 s (84 irreducible k-points) and 3 s (216 irreducible k-points) on 4 vCPUs (AMD EPYC).", "Together these used 3.7 vCPU-minutes."]}}